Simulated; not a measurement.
{"formula": "Ag2HgGeTe2S2", "space_group": "C2", "property": "dielectric response", "method": {"name": "r²SCAN perturbation theory for the field, and r²SCAN+rVV10 finite displacements for the vibrations, at 0 K", "program": "dft"}, "notes": ["In our tests on crystals that have gaps under 1.5 eV and no Pb or Bi, the electronic permittivity was up to 40% off.", "The indices and the reflectance, at normal incidence, hold well below the gap and above the vibrations, and the polarisability is by Clausius and Mossotti's relation. A single permittivity is a mean over directions, and the single index and the reflectance follow from the mean electronic permittivity. The principal indices are listed lowest first, and the birefringence is their spread.", "Tensors have x along a and y in the plane of a and b, and a Born tensor is that of the atom at its site's listed position, with a row for each direction of the field.", "The listed frequencies are harmonic, at Γ and transverse, with each degenerate set given once. Stability away from Γ wasn't calculated.", "The static permittivity is for a cell that keeps its shape, so it leaves out any part from a piezoelectric strain.", "The values leave out spin–orbit coupling.", "The remaining notes are on the crystal's structure and ground state.", "r²SCAN+rVV10 puts Cu's and Ag's filled d levels too high, so such a compound's gap is typically 0.6 to 1.1 eV too narrow, and can close.", "With spin–orbit coupling a gap in r²SCAN+rVV10 is usually too narrow, so it needn't be nearer the real one than the gap without."], "caution": "Some of these results are doubtful; see the notes after them.", "structure": {"cell": {"a": 13.286, "b": 5.929, "c": 5.912, "beta": 114.69}, "sites": [["Ag", "4c", 0.245, 0, 0.3191], ["Hg", "2a", 0, 0.4226, 0], ["Ge", "2b", 0, 0.9197, 0.5], ["Te", "4c", 0.139, 0.1829, 0.8427], ["S", "4c", 0.1063, 0.7268, 0.3582]], "relaxed_in": "r²SCAN+rVV10", "starting_structure": "a calculated one from the Open Quantum Materials Database"}, "values": {"static_permittivity": 16.0, "electronic_permittivity": 10.5, "ionic_permittivity": 5.56, "refractive_index": 3.24, "principal_refractive_indices": [3.121, 3.268, 3.32], "birefringence": 0.199, "reflectance_below_the_gap": 0.279, "electronic_polarisability_Å3_per_formula_unit": 38.4, "static_permittivity_tensor": [[13.7, 0, 0.6], [0, 17.6, 0], [0.6, 0, 16.8]], "electronic_permittivity_tensor": [[10.3, 0, 0.6], [0, 10.7, 0], [0.6, 0, 10.5]], "born_charges_e": [{"site": "Ag", "mean": 1.12, "tensor": [[1.12, -0.07, 0.17], [0.15, 1.08, -0.12], [-0.1, 0.13, 1.16]]}, {"site": "Hg", "mean": 2.76, "tensor": [[2.43, 0, -0.38], [0, 3.23, 0], [-0.44, 0, 2.62]]}, {"site": "Ge", "mean": 2.82, "tensor": [[2.78, 0, -0.4], [0, 2.72, 0], [-0.03, 0, 2.96]]}, {"site": "Te", "mean": -1.42, "tensor": [[-1.36, 0.62, 0.03], [0.48, -1.2, -0.49], [0.04, -0.4, -1.7]]}, {"site": "S", "mean": -2.49, "tensor": [[-2.36, 0.49, 0.19], [0.99, -2.86, -0.99], [0.29, -0.82, -2.24]]}], "infrared_active_frequencies_cm-1": [22, 27, 40, 40, 54, 60, 91, 95, 116, 128, 128, 133, 155, 185, 210, 215, 240, 242, 243, 335, 366], "permittivity_that_each_adds": [0.83, 0.03, 0.92, 0.17, 0.36, 0.01, 0.15, 0.59, 0.65, 0.1, 0.09, 0.02, 0.06, 0.0, 0.07, 0.04, 0.54, 0.16, 0.13, 0.34, 0.29], "other_optical_frequencies_cm-1": [], "highest_polar_longitudinal_frequency_cm-1": 382}, "ground_state": {"method": "r²SCAN+rVV10", "program": "dft", "energy_above_hull_meV_per_atom": 47, "magnetic_order": "none"}, "notes_on_the_results": {"notes": ["The least direct gap is only 0.43 eV in r²SCAN, whose gaps are usually too narrow, so the electronic permittivity and the figures that follow from it may be too large. In our tests r²SCAN's ε∞ was 7% above measurement in GaAs, but 29% in Cu₂O, whose band edge has d states.", "Of the 5.56 that the ions add to the mean permittivity, 0.92 comes from the vibration at 40 cm⁻¹ (kinetic energy 64% Ag, 14% Hg and 11% S), 0.83 from that at 22 cm⁻¹ (49% Hg, 30% Ag and 18% Te) and 0.65 from that at 116 cm⁻¹ (32% Ag, 29% Te, 17% Hg and 12% Ge). The polar vibrations' mean frequency, weighted by what each adds and taken over inverse squares, is 46 cm⁻¹.", "The lowest optical vibration's kinetic energy is 49% Hg, 30% Ag and 18% Te, and the highest one's 67% S and 33% Ge."], "on_the_method": {"known_error": "In our tests against measurements, in r²SCAN, electronic permittivities over 5, in transition metals' compounds, were typically 16% too high (12 crystals), and static ones under 20 in those compounds were 13% off (10, mostly measured at room temperature)."}}, "run_times": {"this_property": ["r²SCAN+rVV10 finite-difference Γ-point phonons with their ground state (8 atoms, 200 k-points): 3.4 min on 16 vCPUs (AMD EPYC).", "r²SCAN DFPT permittivity and Born charges with their ground state (8 atoms, 200 k-points, further k-points of its own for the field's response): 2.1 min on 16 vCPUs (Intel Xeon).", "Together these used 88 vCPU-minutes."]}}